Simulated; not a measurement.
{"formula": "NbWIr2", "space_group": "Pmmm", "property": "electric field gradients and quadrupole couplings", "method": {"name": "r²SCAN", "program": "our DFT code", "known_error": "In our tests on 74 crystals, 83 quadrupole couplings of various elements lay typically 10% from the measured ones, and within 25% four times in five, though small ones can be far off."}, "notes": ["The gradients are for atoms at rest. Vzz is the tensor's principal value of largest size. A coupling is the size of eQVzz/h, for the isotope's tabulated quadrupole moment Q (Stone, IAEA, INDC(NDS)-0833, 2021). The gradients are calculated with harder PAW data than usual, which can change the gradients at elements other than Ir by about a tenth.", "Spin–orbit coupling is left out, which can move the gradients at and beside W and Ir. In our tests it moved some heavy elements' by next to nothing, and Bi's in Bi₂Se₃ by over half.", "The gradient at Ir is less sure than the known error says. In our repeats of gradients over 0.3 × 10²¹ V/m² that passed our other checks, our DFT code's and VASP's sizes differed by over a quarter at 17 of 48 sites of Ni and 12 of 44 of Ir, against 4% of all others."], "caution": "Some of these results are doubtful; see the notes after them.", "values": {"sites": {"Nb": {"Vzz_1e21_V_per_m2": 2.36, "asymmetry": 0.73, "isotope": "93Nb", "quadrupole_coupling_size_MHz": 18.3, "highest_NQR_line_MHz": 2.91}, "W": {"Vzz_1e21_V_per_m2": -4.9, "asymmetry": 0.59}}}, "structure": {"cell": {"a": 2.802, "b": 3.9, "c": 5.617}, "sites": [["Nb", "1a", 0, 0, 0], ["W", "1c", 0, 0, 0.5], ["Ir", "2t", 0.5, 0.5, 0.2563]], "relaxed_in": "r²SCAN", "starting_structure": "a calculated one from the Alexandria database"}, "ground_state": {"method": "r²SCAN", "program": "our DFT code", "energy_above_hull_meV_per_atom": 55, "magnetic_order": "none"}, "notes_on_the_results": {"notes": ["At Ir, a coarser mesh of k-points changes the gradient by 5%.", "By Löwdin's projections, Ir's d orbitals hold 7.89 electrons, and dxy + dx²−y² − (dxz + dyz)/2 − dz² is +0.02, with z along the axis of Vzz. These counts move charge from anions to cations, so they compare only between sites with like neighbours, and to about 0.03 electron. A positive imbalance makes Vzz more positive, but uneven p orbitals, which aren't counted, often outweigh it.", "At Nb and W, a coarser mesh of k-points may change the gradient by up to a quarter, or by 0.04 × 10²¹ V/m² where it is small."]}, "run_times": {"this_property": ["Our DFT code, r²SCAN single point with electric field gradients, 2 runs (4 atoms, 800 eV cutoff): 46 s (6,300 k-points) and 98 s (15,680 k-points) on 16 vCPUs (AMD EPYC).", "Our DFT code, r²SCAN single point (4 atoms, 3,264 k-points): 35 s on 4 vCPUs (AMD EPYC).", "Together these used 41 vCPU-minutes."]}}